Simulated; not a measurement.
{"material": "amorphous Sb₃₅Ge₂₅Se₄₀", "nominal_atomic_percent": {"Ge": 25.0, "Sb": 35.0, "Se": 40.0}, "how_its_cells_were_made": "A learned potential (a NEP) cooled 6 melts of about 100 atoms (starting temperature 1200 K) at 0.7 K/ps, under 0.3 GPa, and another, PET-MAD, annealed them. VASP, in r²SCAN+rVV10 without spin, then relaxed each glass's atoms and volume at 0 K. The melts were cooled under a load, which was chosen to bring six trial glasses near their measured densities. So fast a quench leaves more disorder than a real glass has, and the composition may really crystallise or unmix.", "cells": 6, "density": {"method": "The volume that VASP's r²SCAN+rVV10 gave after the learned potential's quench.", "known_error": "It was about 4% under the measured density in 32 chalcogenide glasses and films.", "g_per_cm3": 5.26}, "thermal_conductivity": {"method": "Calculated by the harmonic theory of Allen and Feldman, in r²SCAN+rVV10 without spin, by our plane-wave PAW DFT code. That relaxed each cell's atoms again at its volume, to 0.003 eV/Å, and found its force constants by perturbation theory, at 300 eV and Γ. They were interpolated to 4×4×4 wavevectors, with the long-ranged forces of the Born charges. Those forces are left out in cells 1, 4 and 5, where the filled and empty levels at that k-point, which may be a defect's, lie within 0.5 eV, and the levels there are smeared by 0.05 eV. A mode's diffusivity sums its couplings to the others by the heat flux, and we gave that sum's delta function a Gaussian's standard deviation of 0.36 to 0.38 meV, which is four spacings of the lower half of the modes. The modes have Bose–Einstein statistics, and the structure is frozen at every temperature. Anharmonicity, the long free paths of sound waves, any electrons' heat and a film's interfaces are left out.", "known_error": "It usually reads low, and it failed its check on changes. For about 35 chalcogenide glasses and films at room temperature, it gave a median of about 0.75 of the measured value, and 0.6 to 1.15 for eight in ten. Most bulk selenides read about 0.7, as did Ge₂Sb₂Te₅, the best-measured film, while one laboratory's films and two Te-rich glasses mostly read high. It followed the changes among bulk Ge–Ga–Se glasses, but among like tellurides it did worse than assuming none. Other temperatures are unchecked, and many such glasses soften or crystallise below 600 K.", "numerical_tests": "In tests on about ten chalcogenide cells, another k-point moved the value at 300 K by up to 4%, and the recommended 500 eV by about 1% at most. Leaving out the Born charges' forces lowered it by 2 to 6%. VASP's force constants, with our own sum, gave 7% more in one cell. Twice the atoms moved GeSe₂'s by −1 ± 3%.", "at_300_k_w_per_m_k": 0.163, "its_standard_error_over_the_cells": 0.003, "by_cell_at_300_k_w_per_m_k": {"1": 0.169, "2": 0.153, "3": 0.166, "4": 0.157, "5": 0.17, "6": 0.166}, "thermal_diffusivity_at_300_k_mm2_per_s": 0.12, "by_temperature_w_per_m_k": {"100 K": 0.15, "150 K": 0.158, "200 K": 0.161, "250 K": 0.163, "300 K": 0.163, "400 K": 0.164, "500 K": 0.165, "600 K": 0.165}}, "minimum_thermal_conductivity": {"method": "Cahill and Pohl's formula, for comparison, with the speeds of sound from Voigt's averages of VASP's r²SCAN+rVV10 elastic constants. For those a learned potential proposed how the ions follow a strain.", "known_error": "It reads high. For about 35 chalcogenides, the value at 300 K was a median 1.3 times the measured one, and 1.1 to 2.1 for eight in ten. Such cells' Young's moduli average about 14% under the measured ones, so the speeds are probably a little low.", "longitudinal_and_transverse_speeds_km_per_s": [2.64, 1.45], "at_300_k_w_per_m_k": 0.32, "at_high_temperature_w_per_m_k": 0.33}, "thermodynamics": {"method": "Our harmonic sums over the same r²SCAN+rVV10 modes of our DFT code, at constant volume.", "known_error": "They weren't checked against measurements. They leave out anharmonicity, expansion, the glass transition and the configurational entropy.", "heat_capacity_j_per_g_k": {"100 K": 0.199, "150 K": 0.232, "200 K": 0.247, "250 K": 0.255, "300 K": 0.259, "400 K": 0.264, "500 K": 0.266, "600 K": 0.267}, "vibrational_entropy_at_300_k_j_per_k_and_mole_of_atoms": 42.9, "zero_point_energy_mev_per_atom": 23.9}, "vibrations": {"method": "Our sums over the same harmonic r²SCAN+rVV10 modes and Allen–Feldman diffusivities of our DFT code, with the cells pooled. A participation ratio is 1 where all atoms share a mode's energy equally.", "known_error": "They weren't checked against measurements. In four cells of various glasses, VASP's wavenumbers agreed within about 5 cm⁻¹ (root mean square). So small a cell describes the lowest band poorly, and overstates a localised mode's participation ratio.", "columns": ["per cent of the modes", "their mean diffusivity in mm²/s", "per cent of the conductivity at 300 K", "their mean participation ratio at Γ", "per cent of the infrared intensity at Γ, by the Born charges of cells 2, 3 and 6"], "by_wavenumber_per_cm": {"0 to 20": [1.9, 0.584, 9.4, 0.32, 0.7], "20 to 40": [8.4, 0.318, 23.3, 0.46, 2.5], "40 to 60": [12.3, 0.226, 24.2, 0.47, 4.0], "60 to 80": [12.6, 0.17, 18.4, 0.47, 5.7], "80 to 100": [10.5, 0.119, 10.8, 0.42, 8.2], "100 to 120": [6.8, 0.07, 4.1, 0.28, 6.4], "120 to 140": [5.2, 0.046, 2.0, 0.21, 5.6], "140 to 160": [7.3, 0.038, 2.3, 0.18, 9.4], "160 to 180": [6.8, 0.033, 1.9, 0.16, 9.3], "180 to 200": [6.1, 0.025, 1.3, 0.12, 10.6], "200 to 220": [7.0, 0.02, 1.1, 0.12, 9.1], "220 to 240": [4.5, 0.013, 0.5, 0.08, 8.7], "240 to 260": [4.6, 0.012, 0.4, 0.08, 9.4], "260 to 280": [3.9, 0.01, 0.3, 0.07, 6.1], "280 to 300": [1.9, 0.005, 0.1, 0.04, 4.2], "300 to 320": [0.1, 0.0, 0.0, 0.04, 0.0]}}, "dielectric_response": {"method": "Perturbation theory in r²SCAN+rVV10 by our DFT code, on one shifted k-point, with the ions' part from the harmonic modes at Γ. One soft mode can dominate that part in a cell, so these are medians over cells 2, 3 and 6.", "known_error": "These weren't checked against measurements, and defect levels in a quenched cell's gap can inflate them. In 99 chalcogenide cells the electronic constant was a median 6% above that of a method in VASP, and the static one 9%. In cells 2, 3 and 6, the program warned that the k-points may be too few for this response.", "electronic_dielectric_constant": 15.5, "static_dielectric_constant": 27.4, "mean_born_charges_e": {"Ge": 1.78, "Sb": 1.15, "Se": -2.15}}, "run_times": ["r²SCAN+rVV10 relaxation, perturbation theory and Allen–Feldman sums in our DFT code, 3 runs (97 to 103 atoms): 598 to 1,385 s each on 16 vCPUs (AMD EPYC).", "r²SCAN+rVV10 relaxation, perturbation theory with a field and Allen–Feldman sums in our DFT code, 3 runs (97 to 103 atoms): 834 to 1,074 s each on 16 vCPUs (AMD EPYC)."]}